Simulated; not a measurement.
{"formula": "Li2MgI2Br2", "space_group": "Cmmm", "property": "effective masses", "method": {"name": "r²SCAN+rVV10 without spin–orbit coupling or phonons, as the bare bands' conductivity masses, averaged over each edge's carriers at 300 K", "program": "The DFT code and BoltzTraP2 26.3.1", "known_error": "In our tests against HSE06 with spin–orbit coupling, r²SCAN's mean masses were 8% off for the electrons of 12 semiconductors and 13% off for the holes of nine, which were mostly too light."}, "notes": ["A carrier's mass is the harmonic mean over directions.", "The distance to the next band is the least at one k-point, among the states within 0.1 eV of the edge.", "Spin–orbit coupling on its heavy atoms can change the masses markedly.", "Coordinates of k are in the reciprocal axes of the conventional cell.", "The remaining notes are on the crystal's structure and ground state.", "The gap of a halide in r²SCAN+rVV10 is typically 25 to 35% too narrow, by our tests.", "With spin–orbit coupling a gap in r²SCAN+rVV10 is usually too narrow, so it needn't be nearer the real one than the gap without."], "caution": "Some of these results are doubtful; see the notes after them.", "values": {"electron_mass_mₑ": 0.45, "electron_masses_by_direction_mₑ": {"along a": 0.43, "along c": 0.45, "along b": 0.48}, "electron_density_of_states_mass_mₑ": 0.44, "effective_density_of_conduction_states_at_300_K_per_cm3": 7.4e+18, "conduction_bottom_at": "zone-boundary point k = (0, 1, 0.5)", "distance_to_the_next_conduction_band_eV": 1.07, "hole_mass_mₑ": 0.91, "hole_masses_by_direction_mₑ": {"along a": 0.38, "along c": 1.9, "along b": 7.3}, "hole_density_of_states_mass_mₑ": 5.2, "effective_density_of_valence_states_at_300_K_per_cm3": 2.9e+20, "valence_top_at": "zone-boundary point k = (0, 1, 0.5)", "distance_to_the_next_valence_band_eV": 0.0}, "structure": {"cell": {"a": 7.982, "b": 11.608, "c": 4.016}, "sites": [["Li", "4e", 0.25, 0.25, 0], ["Mg", "2c", 0.5, 0, 0.5], ["I", "4g", 0.242, 0, 0], ["Br", "4j", 0, 0.2675, 0.5]], "relaxed_in": "r²SCAN+rVV10", "starting_structure": "a calculated one, made by putting other elements into a structure from the Materials Project or the Crystallography Open Database and relaxing it with the learned potential PET-OMat"}, "ground_state": {"method": "r²SCAN+rVV10", "program": "dft", "energy_above_hull_meV_per_atom": 19, "magnetic_order": "none"}, "notes_on_the_results": {"notes": ["With spin–orbit coupling the valence top is at Γ, so the holes' masses may differ from these."]}, "run_times": {"this_property": ["r²SCAN+rVV10 single point with band energies (7 atoms, 54 k-points, bands at 60 k-points): 15 s on 4 vCPUs (Intel Xeon).", "r²SCAN+rVV10 single point with band energies, 5 runs (7 atoms, 54 k-points): from 4 s (bands at 280 k-points) to 12 s (bands at 320 k-points) on 16 vCPUs, summing to 41 s.", "BoltzTraP2, band interpolation and Boltzmann transport (7 atoms, 6 bands, 814 irreducible k-points): 28 s on 4 vCPUs (AMD EPYC).", "Together these used 14 vCPU-minutes."]}}